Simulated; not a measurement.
{"formula": "C3H4AgN3", "space_group": "Pna2_1", "property": "large polarons", "method": {"name": "r²SCAN+rVV10, by Fröhlich's model and Feynman's solution of it, from the band masses, the Born charges and the vibrations at Γ, with the response to a field in r²SCAN", "program": "dft", "known_error": "In our tests on six simple semiconductors and halides, the electrons' coupling lay within 20% of the value that follows from measurements in five (listed by Devreese, arXiv:cond-mat/0004497) and was half of it in CuCl (whose measured phonon we took from memory), and holes, edges of d or f bands and compounds of Pb, Bi or Po weren't tested."}, "notes": ["Masses are in electron masses, at the polar phonons' energy from each band edge, and α is the Fröhlich coupling. The model leaves out short-range forces, which can trap a carrier whatever its α.", "Here k is in the reciprocal vectors of the cell that is given.", "The remaining notes are on the crystal's structure and ground state.", "The gap in r²SCAN+rVV10 is typically 20 to 30% too narrow, by our tests."], "structure": {"cell": {"a": 11.099, "b": 11.024, "c": 3.505}, "sites": [["Ag", "4a", 0.1149, 0.0998, 0], ["C", "4a", 0.0702, 0.6379, 0.345], ["C", "4a", 0.1316, 0.7443, 0.5128], ["C", "4a", 0.236, 0.3598, 0.2431], ["N", "4a", 0.0765, 0.8478, 0.5953], ["N", "4a", 0.1627, 0.9233, 0.7435], ["N", "4a", 0.25, 0.7473, 0.6023], ["H", "4a", 0.014, 0.3334, 0.7122], ["H", "4a", 0.0494, 0.5699, 0.5627], ["H", "4a", 0.1284, 0.5954, 0.1331], ["H", "4a", 0.1518, 0.3954, 0.347]], "relaxed_in": "r²SCAN+rVV10", "starting_structure": "a measured one from the Crystallography Open Database"}, "values": {"electron_frohlich_coupling": 2.23, "electron_polaron_binding_meV": 43, "electron_polaron_mass_m_e": 1.6, "hole_frohlich_coupling": null, "hole_polaron_binding_meV": null, "hole_polaron_mass_m_e": null, "mean_longitudinal_polar_phonon_meV": 19}, "ground_state": {"method": "r²SCAN+rVV10", "program": "dft", "energy_above_hull_meV_per_atom": 216, "magnetic_order": "none"}, "notes_on_the_results": {"notes": ["ε∞ is 3.16 and ε₀ is 4.05, and 1/ε∞ − 1/ε₀, as a mean over directions, is 0.0695. The longitudinal polar modes that screen most lie between 8 and 50 meV. One mean stands for them only roughly.", "Electrons, at Γ: the conductivity mass is 0.97, and α uses ⟨√m⟩² = 1.1. Summed over the polar modes, α is 2.23, and with a mean phonon of 19 meV the length √(ħ/2mω) is 13.5 Å. The polaron is bound by 42.9 meV, and its mass is 1.6. With the band's anisotropy, the coupling is taken to add to the polaron's mass as α = 2.52 would in a round band. By direction and band, the masses run from about 0.57 to 4.0 or more, so one mass stands for them only roughly. Another valley at the zone-boundary point k = (0, 0.5, 0.5), 0.15 eV further from the gap, is left out.", "Holes, at a point near k = (0, 0, 0.18): the conductivity mass is 4.1, and α uses ⟨√m⟩² = 5.2, over 2 bands. Summed over the polar modes, α is 4.85, and with a mean phonon of 19 meV the length √(ħ/2mω) is 6.3 Å. The polaron is bound by 97.0 meV, and its mass is 49. With the band's anisotropy, the coupling is taken to add to the polaron's mass as α = 6.77 would in a round band. The bands' mixing, which is left out, would make the polaron heavier. By direction and band, the masses run from about 0.85 to 28 or more, so one mass stands for them only roughly. The polaron's mass is unsure, since at so strong a coupling it rises steeply with any error in α, and the carrier may trap itself. None of these numbers for the holes counts as a value, since in r²SCAN+rVV10 another valley at a point near k = (0, 0.5, 0.49), or a flat stretch of the band, lies within 0.05 eV of their edge, and the model leaves that out.", "The remaining notes are on the crystal's structure and ground state.", "Its volume ends 8% smaller and its cell's c ends 8% shorter than in the measured structure from which it began."]}, "run_times": {"this_property": ["r²SCAN+rVV10 finite-difference Γ-point phonons with their ground state (44 atoms, 24 k-points): 4.2 min on 16 vCPUs (AMD EPYC).", "r²SCAN DFPT permittivity and Born charges with their ground state (44 atoms, 24 k-points, further k-points of its own for the field's response): 41 s on 16 vCPUs (Intel Xeon).", "r²SCAN+rVV10 single point with band energies, 4 runs (44 atoms, 24 k-points): from 10 s (bands at 14 k-points) to 32 s (bands at 106 k-points) on 16 vCPUs (AMD EPYC), summing to 71 s.", "r²SCAN+rVV10 single point with band energies (44 atoms, 24 k-points, bands at 1 k-point): 14 s on 4 vCPUs (AMD EPYC).", "Together these used 99 vCPU-minutes."]}}